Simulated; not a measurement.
{"formula": "K2PO2N", "space_group": "Cmcm", "property": "refractive index and optical absorption", "method": {"name": "r²SCAN by independent particles, moved to HSE06's gap, without excitons, local fields, phonons or spin–orbit coupling", "program": "dft", "known_error": "In our tests on 54 crystals with direct gaps over 1.2 eV, it missed the refractive index measured below the gap by 3% on average, while Abbe numbers were about a quarter too high, and absorption near the edge was often only half the measured."}, "notes": ["The remaining notes are on the crystal's structure and ground state.", "The gap in r²SCAN is typically 20 to 30% too narrow, by our tests."], "values": {"refractive_index_at_long_wavelengths": 1.63, "electronic_permittivity": 2.66, "refractive_index_at_589_nm": 1.65, "refractive_index_at_589_nm_by_polarisation": {"along a": 1.62, "along b": 1.64, "along c": 1.69}, "birefringence_at_long_wavelengths": 0.063, "birefringence_at_589_nm": 0.069, "abbe_number": 55, "onset_of_direct_absorption_at_1_per_μm_eV": 6.21, "onset_above_band_gap_eV": 1.67, "onset_of_direct_absorption_at_10_per_μm_eV": 6.74, "direct_absorption_at_589_nm_per_μm": 0, "efficiency_of_an_ideal_solar_cell_0.5_μm_thick_by_direct_absorption_percent": 0.0}, "structure": {"cell": {"a": 11.223, "b": 6.374, "c": 5.343}, "sites": [["K", "8g", 0.1515, 0.303, 0.25], ["P", "4c", 0, 0.8582, 0.25], ["O", "8g", 0.1129, 0.7168, 0.25], ["N", "4a", 0, 0, 0]], "relaxed_in": "r²SCAN", "starting_structure": "a calculated one from the Alexandria database"}, "ground_state": {"method": "r²SCAN", "program": "dft", "energy_above_hull_meV_per_atom": 19, "magnetic_order": "none"}, "notes_on_the_results": {"notes": ["Every transition is moved up by 0.90 eV, which makes the least direct gap 4.54 eV, as in HSE06. That is also its band gap.", "The transition across r²SCAN's least direct gap, at Γ, is weak: its Kane energy 2|p|²/m is 0.02 eV, as a mean over polarisations (0.00 along a, 0.00 along b and 0.07 along c). The first transition at that point whose mean Kane energy is 1 eV or more lies 1.97 eV higher.", "Direct absorption that is under 1 per μm, but can still matter in a thick piece, begins at the least direct gap of 4.54 eV.", "Some polarisation reaches 1 per μm at 6.10 eV, and at 6.54 eV all of them do, a spread of 0.43 eV. By axis, it is first reached at 6.54 eV along a, 6.10 eV along b and 6.19 eV along c.", "Up to 12 eV, the mean ε₂, smoothed by 0.1 eV, has peaks of 2.1 at 7.8 eV and 2.6 at 10.2 eV.", "The onsets share the error of HSE06's gap. In our tests on crystals other than halides to which it gave 4 to 6 eV, HSE06 missed 14 measured band gaps by 0.4 eV on average, nearly always too narrow, and 28 edges of absorption by as much, either way."]}, "run_times": {"this_property": ["HSE06 single point with band energies (12 atoms, 36 k-points, bands at 2 k-points): 18 s on 16 vCPUs (Intel Xeon).", "r²SCAN single point with independent-particle optics (12 atoms, 96 k-points, 48-point k-mesh for the optics, 80 bands, k·p interpolation between the k-points): 43 s on 4 vCPUs (Intel Xeon).", "r²SCAN single point with independent-particle optics (12 atoms, 96 k-points, 1 k-point for the optics, 23 empty bands): 18 s on 4 vCPUs (Intel Xeon).", "Together these used 8.9 vCPU-minutes."]}}